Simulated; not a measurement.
{"formula": "BaRhIrAs2", "space_group": "I-4m2", "property": "orbital make-up of the electronic states", "method": {"name": "r²SCAN, with Löwdin's projections of the states", "program": "our DFT code", "known_error": "In our tests on 61 crystals, our DFT code and VASP agreed within 0.05 eV on a centre and 1 point on a share nine times in ten, but another choice of orbitals often changes a share by 10 to 60% of itself, and typically moves a centre by 0.1 eV, or by 0.3 for an early metal's d and 0.7 for a metal's p."}, "notes": ["Our DFT code projects the states on free atoms' orbitals, made orthogonal by Löwdin's method, and our own script averages over energy, so counts and shares are approximate.", "A shell's centre is the mean energy of the middle 80% of its filled states, over all its element's atoms, and its marks are the means around their 10% and 90% points. Its count includes its share of the bonds, so a formally empty shell has one too.", "Energies are from the Fermi level, and states are counted down to −12 eV, or −17 for Ba 5p, As 4s and As 4p. A shell may have gaps between its marks, so its centre is a mean and needn't be a level. Weight in a distant band can pull a mark far out, and the centre too.", "Densities of states are of both spins, and are converged to about 5%, except beside narrow peaks and in dips. Those at the Fermi level are averaged over about 0.1 eV, so beside a steep edge they take in its tail.", "The rest of the states lies in shells that aren't named, such as most elements' outer s, or in no orbital, as between the atoms. Most metals' empty p shells aren't projected on, so their neighbours' counts and shares take in part of that weight.", "The empty d shell of Ba is projected on for the shares, and not for the counts.", "The d shell of Ba is wide enough to take in part of the neighbours' states, so its weight at the Fermi level can be too high.", "These states are calculated without spin–orbit coupling, which would split Ba 5p and Ir 5d."], "structure": {"cell": {"a": 4.055, "c": 13.035}, "sites": [["Ba", "2a", 0, 0, 0], ["Rh", "2c", 0, 0.5, 0.25], ["Ir", "2d", 0, 0.5, 0.75], ["As", "4e", 0, 0, 0.3558]], "relaxed_in": "r²SCAN", "starting_structure": "a calculated one from the Alexandria database"}, "values": {"filled_shells": {"Ba 5p": {"electrons_per_atom": 6.0, "centre_eV": -14.3, "lower_mark_eV": -14.8, "upper_mark_eV": -13.4}, "Rh 4d": {"electrons_per_atom": 8.2, "centre_eV": -3.33, "lower_mark_eV": -5.6, "upper_mark_eV": -1.6}, "Ir 5d": {"electrons_per_atom": 7.9, "centre_eV": -3.59, "lower_mark_eV": -5.8, "upper_mark_eV": -1.6}, "As 4s": {"electrons_per_atom": 1.7, "centre_eV": -12.07, "lower_mark_eV": -13.4, "upper_mark_eV": -6.5}, "As 4p": {"electrons_per_atom": 3.8, "centre_eV": -4.5, "lower_mark_eV": -6.5, "upper_mark_eV": -1.4}}, "states_at_the_fermi_level_per_eV_per_atom": 0.53, "mean_states_per_eV_per_atom_in_ranges_from_the_fermi_level": {"−1.5 to 0 eV": 0.34, "−0.3 to 0 eV": 0.5, "0 to 0.3 eV": 0.56, "0 to 1.5 eV": 0.7}, "shares_at_the_fermi_level_percent": {"Ba 5d": 27, "As 4p": 26, "Ir 5d": 17, "Rh 4d": 17, "As 4s": 3, "the rest": 11}, "states_at_the_fermi_level_per_eV_per_atom_of_its_element": {"Ba 5d": 0.7, "Rh 4d": 0.44, "Ir 5d": 0.46, "As 4s": 0.038, "As 4p": 0.34}}, "ground_state": {"method": "r²SCAN", "program": "our DFT code", "energy_above_hull_meV_per_atom": 0, "magnetic_order": "none"}, "notes_on_the_results": {"notes": ["Within 1.5 eV of the Fermi level the density of states, per eV and atom and averaged over about 0.1 eV, is highest (1.07) at +0.90 eV. It stays above half of that from +0.08 to +1.18 eV. Within 1.5 eV of the Fermi level it is lowest (0.22) at −0.80 eV."]}, "run_times": {"this_property": ["Our DFT code, r²SCAN single point with density of states, 2 runs (5 atoms, 9×9×9 k-mesh, 17×17×17 k-mesh for the density of states): 20 to 24 s each on 16 vCPUs (AMD EPYC).", "Of these, the runs added for the analysis of the shells (methods run: r²SCAN) used 5.3 vCPU-minutes.", "Of these, the runs added for the analysis of the Fermi level (methods run: r²SCAN) used 6.4 vCPU-minutes.", "A calculation may also rest on runs that weren't added for it."]}}